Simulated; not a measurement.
{"formula": "Ca3Fe2Mo2O12", "space_group": "P1", "property": "refractive index and optical absorption", "method": {"name": "r²SCAN+U by independent particles, moved to HSE06's gap, without excitons, local fields, phonons or spin–orbit coupling", "program": "dft", "known_error": "We have no test on magnets, and in our tests on 54 other crystals with direct gaps over 1.2 eV, it missed the refractive index measured below the gap by 3% on average."}, "notes": ["In a magnet one shift for all transitions is crude, and those within an ion's own shell, which colour many such crystals, are missing.", "The onsets share the error of HSE06's gap. In our tests on 44 magnetic insulators of 3d metals, HSE06 missed the measured gap, mostly an edge of absorption, by 0.7 eV on average, and was usually too wide.", "The remaining notes are on the crystal's structure and ground state.", "In our tests on oxides, the gap in r²SCAN with a U missed measured ones by 0.5 eV on average, and was about as often too wide as too narrow.", "r²SCAN+U can choose the wrong magnetic order, or give one to a crystal that really has none."], "structure": {"cell": {"a": 5.351, "b": 5.462, "c": 7.679, "alpha": 89.8, "beta": 89.77, "gamma": 89.8}, "sites": [["Ca", "1a", 0, 0, 0], ["Ca", "1a", 0.0155, 0.0912, 0.4982], ["Ca", "1a", 0.4937, 0.6022, 0.498], ["Fe", "1a", 0.004, 0.5546, 0.2536], ["Fe", "1a", 0.502, 0.0622, 0.7427], ["Mo", "1a", 0.0006, 0.5444, 0.7623], ["Mo", "1a", 0.5115, 0.0613, 0.2349], ["O", "1a", 0.0785, 0.5573, 0.9915], ["O", "1a", 0.2119, 0.8288, 0.7073], ["O", "1a", 0.2216, 0.8461, 0.2855], ["O", "1a", 0.2877, 0.341, 0.6923], ["O", "1a", 0.3052, 0.3264, 0.2998], ["O", "1a", 0.4289, 0.0713, 0.003], ["O", "1a", 0.5842, 0.0267, 0.4927], ["O", "1a", 0.7156, 0.7765, 0.2106], ["O", "1a", 0.7312, 0.7516, 0.7804], ["O", "1a", 0.8055, 0.2444, 0.2138], ["O", "1a", 0.823, 0.2443, 0.7802], ["O", "1a", 0.9215, 0.5286, 0.5011]], "relaxed_in": "r²SCAN+U (U = 2.5 eV on Fe and 2.7 eV on Mo)", "starting_structure": "a calculated one from the Alexandria database"}, "values": {"refractive_index_at_long_wavelengths": 2.35, "electronic_permittivity": 5.53, "refractive_index_at_589_nm": 2.51, "refractive_index_at_589_nm_by_polarisation": {"at 52° from c": 2.46, "at 39° from c": 2.49, "at 38° from b": 2.57}, "birefringence_at_long_wavelengths": 0.084, "birefringence_at_589_nm": 0.105, "abbe_number": 10, "onset_of_direct_absorption_at_1_per_μm_eV": 3.1, "onset_above_band_gap_eV": 0.13, "onset_of_direct_absorption_at_10_per_μm_eV": 3.33, "direct_absorption_at_589_nm_per_μm": 0, "efficiency_of_an_ideal_solar_cell_0.5_μm_thick_by_direct_absorption_percent": 3.3}, "ground_state": {"method": "r²SCAN+U", "program": "dft", "energy_above_hull_meV_per_atom": 101, "magnetic_order": "antiferromagnetic"}, "notes_on_the_results": {"notes": ["Every transition is moved up by 0.85 eV, which makes the least direct gap 3.06 eV, as in HSE06. The band gap in HSE06 is 2.98 eV, and without phonons nothing is absorbed between the two.", "The transition across r²SCAN+U's least direct gap is weak: its Kane energy 2|p|²/m is 0.02 eV, as a mean over polarisations. The first transition at that point whose mean Kane energy is 1 eV or more lies 0.66 eV higher.", "Some polarisation reaches 1 per μm at 3.07 eV, and at 3.23 eV all of them do, a spread of 0.15 eV. The first polarisation lies at 23° from a and the last along c, 88° apart.", "Up to 10 eV, the mean ε₂, smoothed by 0.1 eV, has a peak of 8.3 at 5.1 eV.", "Sunlight (AM1.5G) offers 2.0 mA/cm² above the band gap of 2.98 eV, of which a film 500 nm thick on a mirror, with no reflection at its front, absorbs 1.4 by direct transitions. With only the radiative loss of a perfect absorber with that gap, a film's efficiency would be 3.3%."]}, "run_times": {"this_property": ["HSE06 single point with band energies (38 atoms, 16 k-points, bands at 1 k-point, spin-polarised): 1.9 min on 16 vCPUs (AMD EPYC).", "r²SCAN+U single point with independent-particle optics (38 atoms, 96 k-points, 334 bands, k·p interpolation between the k-points, spin-polarised): 7.7 min on 16 vCPUs (AMD EPYC).", "r²SCAN+U single point with independent-particle optics (38 atoms, 96 k-points, 1 k-point for the optics, 122 empty bands, spin-polarised): 2.8 min on 16 vCPUs (AMD EPYC).", "Together these used 3.3 vCPU-hours."]}}